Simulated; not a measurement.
{"formula": "U2N3", "space_group": "Ia-3", "property": "plasma frequency and Fermi velocity", "method": {"name": "r²SCAN", "program": "The DFT code and BoltzTraP2 26.3.1", "known_error": "In our tests on 28 metals, its plasma frequencies missed the measured ones by 13% in the median and were mostly too high, most of all in the magnets Fe and FeSn, at 1.7 and 2.6 times the measured."}, "notes": ["BoltzTraP2 interpolated the bands from 148 irreducible k-points. The sums over the Fermi surface are at 300 K, without spin–orbit coupling. The plasma frequency is Drude's, unscreened. All electrons are taken to have one mean free path λ, which isn't calculated. Correlations that make electrons heavier are left out.", "In reality an actinide's 5f bands are much changed by spin–orbit coupling and by correlation, which are left out, so these figures are only a rough guide wherever those bands reach the Fermi level.", "These are the figures of the magnetic order that is given, and can change much with that order.", "The remaining notes are on the crystal's structure and ground state.", "A partly filled 5f shell has several states in r²SCAN, and a calculation can end in one that is up to 0.1 eV per atom above the lowest, with another gap and another ranking of the magnetic orders. In our tests, r²SCAN's volumes for metals with moments on uranium ran from 4% too small to 7% too large. In our tests against measurement, r²SCAN bound U₂N₃ too strongly, by 0.12 to 0.15 eV per atom, though it had UN's formation energy right.", "DFT can miss strong correlation in the 5f bands of uranium, so the real states at the Fermi level may be quite different.", "r²SCAN can give a metal moments that are too large, or that the real one lacks, and can choose the wrong order."], "caution": "The crystal's structure or ground state is in some doubt; see the notes after the results.", "values": {"plasma_frequency_eV": 0.49, "rms_fermi_velocity_1e5_m_per_s": 0.43, "resistivity_times_mean_free_path_1e-16_ohm_m2": 95.6, "spin_polarisation_of_current_percent": 100}, "structure": {"cell": {"a": 10.723}, "sites": [["U", "8a", 0, 0, 0], ["U", "24d", 0.2722, 0, 0.25], ["N", "48e", 0.1026, 0.1337, 0.6302]], "relaxed_in": "r²SCAN", "starting_structure": "a measured one from the Crystallography Open Database"}, "ground_state": {"method": "r²SCAN", "program": "dft", "energy_above_hull_meV_per_atom": 0, "magnetic_order": "ferromagnetic"}, "notes_on_the_results": {"notes": ["The mean plasma frequency is 0.49 eV for the majority spin and 0.00 eV for the minority spin, which add in squares. In these sums the two spins have 0.76 and 0.00 states per eV and atom. With one relaxation time, the current's spin polarisation is 100%, in favour of the majority spin.", "The remaining notes are on the crystal's structure and ground state.", "The ground state's moments on uranium are the spins alone, without the orbital moments that spin–orbit coupling brings. The real moments on uranium, and their order, may be quite different, and in many such metals they vanish."]}, "run_times": {"this_property": ["r²SCAN single point with band energies, 10 runs (40 atoms, 256 k-points, spin-polarised): from 50 s (bands at 24 k-points) to 8.2 min (bands at 160 k-points) on 16 vCPUs, summing to 42 min.", "BoltzTraP2, band interpolation and Boltzmann transport, 4 runs (40 atoms, 29 bands): from 5 s (11 irreducible k-points) to 7 s (57 irreducible k-points) on 4 vCPUs (AMD EPYC), summing to 23 s.", "Together these used 11 vCPU-hours."]}}